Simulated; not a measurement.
{"reaction": "SnH3Me → SnH3 + Me", "what": "Loss of Me from trihydrido(methyl)tin as a radical, in the gas", "ligands": {"Me": "methyl"}, "about": "Each species is calculated as one uncharged molecule in vacuum, in its lowest form found, whatever its form in a real solid, liquid or vapour. Molecules are chosen to fill series, and some have never been made.", "series": ["Loss of Me from MH3Me as a radical, in the gas", "Loss of X from SnH3X as a radical, in the gas", "Loss of Me from SnMeZ3 as a radical, in the gas", "Loss of Me from SnMeₙH₄₋ₙ as a radical, in the gas"], "method": {"program": "The DFT code, in Gaussian basis sets, with all electrons and scalar relativity (X2C).", "structures": "Shapes, conformers and spins were searched with the learned potential OrbMol-v2. The lowest few of each spin were then relaxed in PBE0-D3(BJ), which also gave the harmonic vibrations. That used x2c-TZVPPall on C and H, and the energies' basis on other atoms.", "energies": "Single points on those structures, each with a search for lower electronic states, in x2c-TZVPPall (quadruple zeta from K on) with added diffuse functions, and with no counterpoise correction. Open shells are unrestricted, and so is a singlet where that lowers it. Each species has the spin that is lowest in ωB97M-V, which is the main method. ωB97M(2) is a double hybrid.", "CCSD(T)": "On restricted Hartree–Fock orbitals, in x2c-TZVPPall, plus MP2's change on going to x2c-QZVPPall with added diffuse functions. Hf to Hg instead have cc-pwCVTZ-PP and cc-pwCVQZ-PP, with core potentials. The valence is correlated, with any shells just under it, and the rest is frozen. It isn't extrapolated to a complete basis.", "thermal_terms": "An ideal gas at 1 bar, of rigid rotors with PBE0-D3(BJ)'s unscaled harmonic vibrations. The entropy of modes under about 100 cm⁻¹ is damped by Grimme's formula. Only one conformer counts, so entropies and free energies of floppy molecules are rough. All the methods share these terms, and the spin–orbit shift.", "charges_and_bond_orders": "Intrinsic charges and spin populations come from the DFT code's own form of intrinsic atomic orbitals, and bond orders are Wiberg–Mayer indices in similar orbitals.", "spin_orbit_coupling": "Its shift is that of self-consistent two-component PBE0, in a triple-zeta basis with spin–orbit core potentials on heavy atoms. A light degenerate radical has its first-order lowering instead, and a free F, Cl or Br atom has its hydride's shift plus that lowering (an atom's from the DFT code's built-in PBE atom)."}, "check_against_measurements": "On 36 measured main-group bond enthalpies (nearly all to H, halogens or alkyls, and none of them to Ga or In), ωB97M-V is off by a mean of 10 kJ/mol (3.1%), and passes the marks that were set beforehand. Its changes between like molecules are 18% off, and 40 of the 40 clear ones have the right sign. The other methods' mean errors are PBE0-D3(BJ) 4.7% on 39, r²SCAN-D4 5.4% on 39, ωB97M(2) 3.3%, CCSD(T) 3.3% on 38. Cases that the two ωB97M functionals were probably fitted to don't count for those.", "check_of_the_search": "Of 139 random reactions that were searched again, with 2.5 times the effort and other random starts, 0 of 263 species and 2 of 32 saddles came out over 4 kJ/mol lower. The largest fall in a barrier was 41 kJ/mol (13%). The reaction enthalpies moved by a mean of 0.1 kJ/mol (0.04%). That leaves out 1 whose repeat hadn't ended.", "products_less_reactants": {"enthalpy_at_298_K_kJ_per_mol": {"ωB97M-V": 288.4, "PBE0-D3(BJ)": 280.9, "r²SCAN-D4": 262.9, "ωB97M(2)": 293.4, "CCSD(T)": 288.1}, "agreement": "The 5 values agree on its sign. They span 30 kJ/mol, or 11% of ωB97M-V's.", "its_parts_kJ_per_mol": {"ωB97M-V electronic energy": 304.9, "spin–orbit shift": -0.3, "PBE0-D3(BJ) zero-point energy": -22.4, "heating to 298 K": 6.2}, "PBE0-D3(BJ)_entropy_at_298_K_J_per_mol_K": 151, "ωB97M-V_Gibbs_energy_at_1_bar_kJ_per_mol": {"298 K": 243, "500 K": 212, "700 K": 182}, "D3(BJ)_dispersion's_part_of_PBE0's_value_kJ_per_mol": 4.9}, "the_broken_bond_in_PBE0-D3(BJ)": {"ligand": "Me", "distances_Å": {"Sn–C": 2.14}, "bond_order": 0.93, "relaxed_force_constant_N_per_m": 218, "ligand's_intrinsic_charge_e": -0.26, "ligand's_Bader_charge_e": -0.36, "electronic_energy_to_part_the_unrelaxed_fragments_kJ_per_mol": 328, "their_relaxation_afterwards_kJ_per_mol": {"the rest": 0, "the ligand": -31}}, "ceilings_on_the_rate": {"method": "A rough ceiling, as no path was searched: the equilibrium constant, times the rate at which the two products would rejoin if every collision of hard spheres 5 Å across did so, and at most kT/h. A barrier to rejoining, a change of spin or the need to line up makes the real rate lower, perhaps by powers of ten. It's the forward rate alone, in the high-pressure limit, so a small molecule at a reactor's pressure can be far slower, and a surface far faster. The rates aren't checked against measurements, and an error of 10 kJ/mol changes one 8-fold at 300 °C. The methods share their entropies, whose error can be tenfold too, and isn't in the spread.", "200 °C": {"log10_of_the_rate_per_s": {"ωB97M-V": -13.9, "PBE0-D3(BJ)": -13.1, "r²SCAN-D4": -11.1, "ωB97M(2)": -14.4, "CCSD(T)": -13.9}, "spread_across_methods_in_powers_of_ten": 3.4, "in_ωB97M-V": {"set_by": "the products' parting", "ΔH_kJ_per_mol": 289, "log10_of_the_prefactor_of_exp(−ΔH/RT)_per_s": 18.0}}, "300 °C": {"log10_of_the_rate_per_s": {"ωB97M-V": -8.3, "PBE0-D3(BJ)": -7.7, "r²SCAN-D4": -6.0, "ωB97M(2)": -8.8, "CCSD(T)": -8.3}, "spread_across_methods_in_powers_of_ten": 2.8, "in_ωB97M-V": {"set_by": "the products' parting", "ΔH_kJ_per_mol": 288, "log10_of_the_prefactor_of_exp(−ΔH/RT)_per_s": 17.9}}, "400 °C": {"log10_of_the_rate_per_s": {"ωB97M-V": -4.5, "PBE0-D3(BJ)": -3.9, "r²SCAN-D4": -2.5, "ωB97M(2)": -4.9, "CCSD(T)": -4.5}, "spread_across_methods_in_powers_of_ten": 2.4, "in_ωB97M-V": {"set_by": "the products' parting", "ΔH_kJ_per_mol": 288, "log10_of_the_prefactor_of_exp(−ΔH/RT)_per_s": 17.9}}}, "species": [{"species": "SnH3Me", "name": "trihydrido(methyl)tin", "formula": "CH6Sn", "spin": "singlet", "starts_relaxed": {"by the learned potential": 16, "by DFT, until clearly higher": 3}, "in_PBE0-D3(BJ)": {"bonds_to_the_centre": [{"ligand": "H", "count": 3, "distances_Å": {"Sn–H": 1.711}, "bond_order": 0.95, "relaxed_force_constant_N_per_m": 217, "ligand's_intrinsic_charge_e": -0.15}, {"ligand": "Me", "count": 1, "distances_Å": {"Sn–C": 2.14}, "bond_order": 0.93, "relaxed_force_constant_N_per_m": 218, "ligand's_intrinsic_charge_e": -0.26}], "angles_degrees": {"C–Sn–H": [110], "H–Sn–H": [109]}, "centre's_charge_e": {"intrinsic": 0.71, "Bader": 1.44}, "dipole_moment_D": 0.78, "highest_filled_level_eV": -8.41, "orbital_gap_eV": 8.12, "zero_point_energy_kJ_per_mol": 146.8, "entropy_at_298_K_J_per_mol_K": 284, "strongest_harmonic_infrared_bands_[cm⁻¹,km/mol]": [[408, 52], [694, 177], [723, 144], [796, 51], [1931, 483]], "atoms_Å": "Sn 0.000 0.000 0.000; H -1.471 -0.795 -0.364; H 0.671 -0.694 1.412; H 1.087 -0.233 -1.301; C -0.348 2.090 0.304; H -1.040 2.235 1.133; H 0.590 2.594 0.532; H -0.776 2.528 -0.596"}}, {"species": "SnH3", "name": "tin trihydride", "formula": "H3Sn", "spin": "doublet", "⟨S²⟩_in_ωB97M-V": 0.751, "starts_relaxed": {"by the learned potential": 16, "by DFT, until clearly higher": 3}, "in_PBE0-D3(BJ)": {"bonds_to_the_centre": [{"ligand": "H", "count": 3, "distances_Å": {"Sn–H": 1.716}, "bond_order": 0.96, "relaxed_force_constant_N_per_m": 209, "ligand's_intrinsic_charge_e": -0.13}], "angles_degrees": {"H–Sn–H": [110]}, "centre's_charge_e": {"intrinsic": 0.38, "Bader": 1.01}, "centre's_intrinsic_spin_population": 0.93, "dipole_moment_D": 0.27, "highest_filled_level_eV": -6.13, "orbital_gap_eV": 3.09, "zero_point_energy_kJ_per_mol": 46.1, "entropy_at_298_K_J_per_mol_K": 240, "strongest_harmonic_infrared_bands_[cm⁻¹,km/mol]": [[632, 93], [697, 132], [1870, 29], [1907, 440]], "atoms_Å": "Sn 0.000 0.000 0.000; H 1.246 -0.914 -0.747; H 0.474 1.646 0.113; H -0.314 -0.622 1.568"}}, {"species": "Me", "name": "methyl radical", "formula": "CH3", "smiles": "[CH3]", "spin": "doublet", "⟨S²⟩_in_ωB97M-V": 0.753}], "run_times": ["search over shapes, conformers and spins, with the learned potential OrbMol-v2, 3 runs (4 to 8 atoms): 14 to 36 s each on 4 vCPUs (AMD EPYC).", "PBE0-D3(BJ) relaxations and vibrations, in the DFT code, 3 runs (4 to 8 atoms): 14 to 162 s each on 4 vCPUs (AMD EPYC, Intel Xeon).", "single points in four functionals, with PBE0's charges and bond orders, in the DFT code, 3 runs (4 to 8 atoms): 15 to 51 s each on 4 vCPUs (AMD EPYC).", "PBE0 single points without and with spin–orbit coupling, in the DFT code, 3 runs (4 to 8 atoms): 3 to 8 s each on 4 vCPUs (AMD EPYC).", "CCSD(T) in a triple-zeta basis, and MP2 in a quadruple-zeta one, in the DFT code (8 atoms): 15 s on 8 vCPUs (AMD EPYC).", "CCSD(T) in a triple-zeta basis, and MP2 in a quadruple-zeta one, in the DFT code, 2 runs (4 atoms): 4 to 10 s each on 4 vCPUs (AMD EPYC).", "PBE0-D3(BJ) single points of the two unrelaxed fragments, in the DFT code (4 atoms): 5 s on 4 vCPUs (AMD EPYC)."]}